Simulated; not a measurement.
{"formula": "Cu13As2", "space_group": "P-1", "property": "electric field gradients and quadrupole couplings", "method": {"name": "r²SCAN", "program": "dft", "known_error": "In our tests on 74 crystals, 83 quadrupole couplings of various elements lay typically 10% from the measured ones, and within 25% four times in five, though small ones can be far off."}, "notes": ["The gradients are for atoms at rest. Vzz is the tensor's principal value of largest size. A coupling is the size of eQVzz/h, for the isotope's tabulated quadrupole moment Q (Stone, IAEA, INDC(NDS)-0833, 2021). A site's number counts its element's sites in the structure's order."], "caution": "Some of these results are doubtful; see the notes after them.", "values": {"sites": {"Cu1": {"Vzz_1e21_V_per_m2": 1.25, "asymmetry": 0.81, "Vzz_axis": "at 87° to its shortest bond (to Cu)", "isotope": "63Cu", "quadrupole_coupling_size_MHz": 6.67, "highest_NQR_line_MHz": 3.68}, "Cu2": {"Vzz_1e21_V_per_m2": -1.28, "asymmetry": 0.27, "Vzz_axis": "at 81° to its shortest bond (to Cu)", "isotope": "63Cu", "quadrupole_coupling_size_MHz": 6.81, "highest_NQR_line_MHz": 3.44}, "Cu3": {"Vzz_1e21_V_per_m2": -1.35, "asymmetry": 0.9, "Vzz_axis": "at 90° to its shortest bond (to Cu)", "isotope": "63Cu", "quadrupole_coupling_size_MHz": 7.18, "highest_NQR_line_MHz": 4.05}, "Cu4": {"Vzz_1e21_V_per_m2": -0.58, "asymmetry": 0.18, "Vzz_axis": "at 59° to its shortest bond (to Cu)", "isotope": "63Cu", "quadrupole_coupling_size_MHz": 3.11, "highest_NQR_line_MHz": 1.56}, "Cu5": {"Vzz_1e21_V_per_m2": -1.27, "asymmetry": 0.89, "Vzz_axis": "towards a neighbouring Cu", "isotope": "63Cu", "quadrupole_coupling_size_MHz": 6.73, "highest_NQR_line_MHz": 3.78}, "Cu6": {"Vzz_1e21_V_per_m2": 0.7, "asymmetry": 0.75, "Vzz_axis": "at 43° to its shortest bond (to As)", "isotope": "63Cu", "quadrupole_coupling_size_MHz": 3.7, "highest_NQR_line_MHz": 2.01}, "Cu7": {"Vzz_1e21_V_per_m2": 1.13, "asymmetry": 0.57, "Vzz_axis": "along its bonds to As and Cu", "isotope": "63Cu", "quadrupole_coupling_size_MHz": 6.01, "highest_NQR_line_MHz": 3.17}, "As": {"Vzz_1e21_V_per_m2": 4.69, "asymmetry": 0.61, "isotope": "75As", "quadrupole_coupling_size_MHz": 35.2, "highest_NQR_line_MHz": 18.7}}}, "structure": {"cell": {"a": 4.409, "b": 5.836, "c": 7.817, "alpha": 71.61, "beta": 74.37, "gamma": 82.21}, "sites": [["Cu", "1a", 0, 0, 0], ["Cu", "2i", 0.0525, 0.4055, 0.7466], ["Cu", "2i", 0.2127, 0.1978, 0.1939], ["Cu", "2i", 0.2628, 0.602, 0.9362], ["Cu", "2i", 0.3168, 0.0024, 0.671], ["Cu", "2i", 0.419, 0.3934, 0.3881], ["Cu", "2i", 0.4809, 0.7974, 0.1241], ["As", "2i", 0.1628, 0.7789, 0.4488]], "relaxed_in": "r²SCAN", "starting_structure": "a calculated one from the Alexandria database"}, "ground_state": {"method": "r²SCAN", "program": "dft", "energy_above_hull_meV_per_atom": 48, "magnetic_order": "none"}, "notes_on_the_results": {"notes": ["At Cu4, a coarser mesh of k-points changes the gradient by 8%.", "By Löwdin's projections, Cu2's d orbitals hold 9.79 electrons, and dxy + dx²−y² − (dxz + dyz)/2 − dz² is 0.00, with z along the axis of Vzz; Cu3's d orbitals hold 9.79 electrons, and dxy + dx²−y² − (dxz + dyz)/2 − dz² is −0.01, with z along the axis of Vzz; Cu5's d orbitals hold 9.78 electrons, and dxy + dx²−y² − (dxz + dyz)/2 − dz² is −0.02, with z along the axis of Vzz. These counts move charge from anions to cations, so they compare only between sites with like neighbours, and to about 0.03 electron. A positive imbalance makes Vzz more positive, but uneven p orbitals, which aren't counted, often outweigh it.", "At As, a coarser mesh of k-points may change the gradient by up to a quarter, or by 0.04 × 10²¹ V/m² where it is small.", "Where the asymmetry is near 1, Vzz's sign and axis say little."]}, "run_times": {"this_property": ["r²SCAN single point with electric field gradients, 2 runs (15 atoms): 28 s (528 k-points) and 76 s (1,152 k-points) on 16 vCPUs (AMD EPYC).", "r²SCAN single point (15 atoms, 528 k-points): 1.8 min on 16 vCPUs (Intel Xeon).", "Together these used 57 vCPU-minutes."]}}